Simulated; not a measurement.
{"formula": "Sc2HfZn3", "space_group": "P-3m1", "property": "Bader charges", "method": {"name": "r²SCAN, with Bader's analysis of the density", "program": "our DFT code", "known_error": "In our tests on over 100 crystals, our DFT code's and VASP's mean charges of an element differed by 0.01 e in the median, and by about 0.3 e at most, in perchlorates, where our DFT code's match a calculation with all the electrons."}, "notes": ["A Bader charge is not an oxidation state: in a salt it's usually smaller, and in an alloy it also counts how the atoms share the space.", "Our own script averages the atoms' charges, and gives any maximum of the density on a bond between two like atoms of a non-metal or metalloid to those atoms.", "Electrons between the atoms, as in an electride, count as an atom's unless the density has a maximum there.", "The values leave out spin–orbit coupling."], "caution": "The crystal's structure or ground state is in some doubt; see the notes after the results.", "structure": {"cell": {"a": 4.68, "c": 5.741}, "sites": [["Sc", "2d", "1/3", "2/3", 0.3311], ["Hf", "1a", 0, 0, 0], ["Zn", "1b", 0, 0, 0.5], ["Zn", "2d", "1/3", "2/3", 0.833]], "relaxed_in": "r²SCAN", "starting_structure": "a calculated one from the Alexandria database"}, "values": {"mean_charges_e": {"Sc": 1.44, "Hf": 1.03, "Zn": -1.31}, "mean_basin_volumes_Å3": {"Sc": 12.0, "Hf": 18.1, "Zn": 22.3}}, "ground_state": {"method": "r²SCAN", "program": "our DFT code", "energy_above_hull_meV_per_atom": 27, "magnetic_order": "antiferromagnetic", "kind_of_order_is_decided_in_this_method": false}, "notes_on_the_results": {"notes": ["The remaining notes are on the crystal's structure and ground state.", "The magnetic order is undecided, since the lowest states are too close to rank with confidence. Only some starts reach its moments, and DFT often gives such a metal moments that the real one lacks, so this one's may not be real.", "In its magnetic order, a distortion strains the crystal by up to 0.5%, which is averaged out in the structure that is given."]}, "run_times": {"this_property": ["Our DFT code, r²SCAN single point with Bader charges (12 atoms, 540 k-points, spin-polarised): 72 s on 16 vCPUs (AMD EPYC)."]}}